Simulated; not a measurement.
{"what": "Modifying a surface, as before an etch: added N, on bare W(110)", "coverage": "3 N atoms in the cell, which is 3.5 per nm², or 1/4 for each (1×1) cell of the unreconstructed face", "series": "The coverage changes, through 1, 3, 4, 6, 9 and 12 in the cell.", "method": "Plane-wave PAW DFT in our DFT code, with a smooth cutoff centred on 570 eV, a shifted 4×4 mesh, a dipole correction, and Gaussian smearing of 0.2 eV, extrapolated to zero. Slabs and gases were relaxed in r²SCAN+rVV10. RPBE and rev-vdW-DF2 are single points on the r²SCAN+rVV10 structures and lattice, and of those only rev-vdW-DF2 has dispersion. The cell keeps the untreated lattice, so a modified layer can be strained. Energies have no zero-point, thermal or spin–orbit terms, and none is a barrier. Each slab's energy had a search for lower electronic states, spin-polarised ones included. Each gas is the lowest of a few shapes, in each functional's own lowest spin, which needn't be the measured ground state.", "starting_surface": "W₆₀, over 84.8 Å². The slab was cut from the bulk crystal, with 5 atomic layers. The lowest 2 are held at the bulk's places.", "search": "Basin hopping with short anneals, on the learned potentials PET-MAD-XS and PET-MAD-S (1.6), which have no spin, tried 7,181 structures, with the added atoms on the surface, in its bonds and beneath it. The lowest structures with other added elements were also tried here, first on a learned potential. The surface's own atoms could move, but none was added or lost. A structure didn't count if a molecule had come off, if two like added atoms had bonded, if one lay among the held atoms, or if it stood over 6 Å above the starting top. DFT calculated 16 of them and relaxed 6, with PET-MAD-S choosing the optimiser's steps. DFT ranked them without spin, apart from the few that had a search for lower states. The lowest in this cell needn't be the real surface's form, nor one that it can reach.", "known_errors": "This kind's check against measurements passed for structures, and missed for energies and levels. In r²SCAN+rVV10, 25 bond lengths of adatoms on metals, Si and Ge were off by a mean 1.3% (0.03 Å), and the commonest site was right in all 30 layers, though for I on Ni(100) the lowest structure was a rebuilt one, and not the measured overlayer. It overbound H, O, Cl and I on metals by a mean 12% of the bond to the free atom (0.41 eV in 14 cases, against a mark of 8%), and by 28% in the four with a halogen. On those 14, rev-vdW-DF2 erred by 12% and RPBE by 5%. They take the lowest calculated coverage, which can be below the measured one. In r²SCAN+rVV10, eight changes of a work function, ionisation energy or electron affinity were off by a mean 38% (0.51 eV, against a mark of 25%), and 11 of 12 measured signs were right. The largest error was 87% (2.6 eV), for O on diamond, where the search found a rebuilt layer that the real surface needn't have. Against nine measured enthalpies of reactions among main-group gases, the bare electronic energies were off by a mean 2% (0.16 eV) in r²SCAN+rVV10, 8% in RPBE, 5% in rev-vdW-DF2 and 2% in HSE06. Against four of tungsten's fluorides, which also lack spin–orbit coupling, r²SCAN+rVV10 overbound by a mean 7% (0.9 eV). Removal energies haven't been checked against measurements, and aren't etch rates. They can jump by several eV between coverages, with how well the hole heals. Of about 1,600 whose remaining atoms another calculation also reached, a fifth were over 10% lower with the rest in its lowest known form. RPBE's removal energies can be far below the others'. In one test each on Si, TiN and HfO₂, relaxing the slabs in RPBE at its own volume raised them by 1, 5 and 19% (up to 0.65 eV), which closed under a fifth of that difference. A second search, twice as hard and from another seed, ended over 0.05 eV a cell above or below the first in 3 of 78 plain overlayers, and in 33 of 76 rebuilt layers. Those 33 differed by a median 3% of the mean reaction energy (0.04 eV), and four by over 10%. On the same structures and one k-point, VASP differed from our DFT code by a mean 0.7% in both 173 reaction energies (0.01 eV) and 100 removal energies (0.03 eV).", "lowest_structure_in_r²SCAN+rVV10": "The added atoms lie on the surface, and break none of its back bonds.", "reaction_energies_eV (negative is downhill)": [{"reaction": "1/2 N₂(g) → N(surface)", "mean_from_the_starting_surface": {"r²SCAN+rVV10": -2.27, "RPBE": -1.66, "rev-vdW-DF2": -2.07}, "methods_on_its_sign": "they agree", "mean_from_1_to_3_in_the_cell": {"r²SCAN+rVV10": -2.33, "RPBE": -1.71, "rev-vdW-DF2": -2.13}}, {"reaction": "N(g) → N(surface)", "mean_from_the_starting_surface": {"r²SCAN+rVV10": -7.07, "RPBE": -6.71, "rev-vdW-DF2": -7.23}, "methods_on_its_sign": "they agree"}, {"reaction": "NH₃(g) → N(surface) + 3/2 H₂(g)", "mean_from_the_starting_surface": {"r²SCAN+rVV10": -1.28, "RPBE": -0.85, "rev-vdW-DF2": -1.23}, "methods_on_its_sign": "they agree"}], "taking_off_an_atom": {"about": "The energy to take one atom of the surface into the gas, alone or with ligands from within 5 Å. PET-MAD-S ranked up to 12 unlike atoms that have enough within that reach, mostly with only their own and the nearest others, and DFT relaxed what the easiest of those left behind. That had no further search, so each value is an upper bound on its reaction's energy in this cell. A lone atom was taken from a modified site. Bonds and moves are net changes, since a like atom can drop into the hole. Only these products were tried.", "from_this_surface": [{"leaves_as": "W(g)", "its_unpaired_electrons_in_r²SCAN+rVV10": 6, "energy_eV": {"r²SCAN+rVV10": 9.52, "RPBE": 8.58, "rev-vdW-DF2": 9.75}, "methods_on_the_sign": "they agree", "bonds_cut": {"W–W": 6, "W–N": 1}, "net_bonds_gained_by_the_rest": {"W–N": 1}, "atoms_tried": 2, "largest_move_of_the_rest_Å": 0.97}], "from_the_starting_surface": [{"leaves_as": "W(g)", "its_unpaired_electrons_in_r²SCAN+rVV10": 6, "energy_eV": {"r²SCAN+rVV10": 10.45, "RPBE": 9.5, "rev-vdW-DF2": 10.59}, "methods_on_the_sign": "they agree", "bonds_cut": {"W–W": 6}, "atoms_tried": 1, "largest_move_of_the_rest_Å": 0.06}]}, "the_modified_layer": {"about": "All in r²SCAN+rVV10, as means over each group. For the surface's own atoms, two numbers are the values before and after the modification. Bonds are judged by distance. A back bond joins two of the starting surface's atoms, other than H and terminal groups, and counts as broken once it's 25% longer or another atom has gone into it. ICOHP (more negative for a stronger covalent bond, and not a bond energy) and the bond order ICOBI come from our DFT code's own, still provisional projection, and compare only between bonds of the same elements. Bader's charges are left out where their basins are in doubt. Löwdin's depend on the projection, and show only trends.", "added_atoms": [{"atoms": "3 N, bonded to 3 W", "height_over_those_Å": 1.1, "Bader_charge_e": -1.36, "Löwdin_charge_e": -0.74, "N–W": {"length_Å": 2.06, "range_Å": [1.95, 2.29], "ICOHP_eV": -5.26, "ICOBI": 0.74}}], "lowest_and_highest_added_atom_over_the_starting_top_Å": [1.16, 1.16], "mean_distance_to_the_nearest_like_added_atom_Å": {"N": 5.46}, "the_surface's_atoms": [{"atoms": "9 W, bonded to 1 N of the added atoms", "rise_Å": 0.06, "Bader_charge_e": [-0.07, 0.36], "change_of_Löwdin_charge_e": 0.22, "back_bonds_an_atom": {"before": 6.0, "kept": 6.0}, "kept_back_bonds": {"to": "W", "length_Å": [2.717, 2.736], "ICOHP_eV": [-2.6, -2.36], "ICOBI": [0.621, 0.539]}}], "broken_back_bonds_in_the_cell": 0}, "levels_eV": {"work_function_before_and_after": {"r²SCAN+rVV10": [4.93, 5.12], "RPBE": [4.64, 4.84], "rev-vdW-DF2": [5.0, 5.23]}, "its_change": {"r²SCAN+rVV10": 0.19, "RPBE": 0.2, "rev-vdW-DF2": 0.23}}, "other_structures": {"others_that_r²SCAN+rVV10_relaxed_to_within_0.01_to_0.2_eV_a_cell": 1, "some_with_other_sites_or_bonds (which needn't be the next lowest)": [{"r²SCAN+rVV10_energy_above_this_one_eV_a_cell": 0.01, "added_atoms": "3 N bonded to 2 W. Broken bonds of the surface's own: 0."}]}, "structure": {"about": "Relaxed in r²SCAN+rVV10, in Cartesian Å, and without its 36 deepest atoms.", "cell": [[10.485, 0.0, 0.0], [-3.813, 8.088, 0.0], [0.0, 0.0, 28.0]], "added": ["N 3.21 4.31 12.03", "N 7.98 1.62 12.03", "N -1.55 6.99 12.03"], "others": ["W 6.66 0.68 10.94", "W 4.77 4.73 10.94", "W -0.95 2.03 10.94", "W 1.89 3.37 10.94", "W 7.61 6.07 10.94", "W 0.01 7.42 10.94", "W 1.41 0.71 10.91", "W 7.13 3.40 10.91", "W 2.37 6.10 10.91", "W -0.45 4.66 10.85", "W 4.32 1.96 10.85", "W 5.27 7.36 10.85", "W 0.96 5.39 8.74", "W 5.72 2.70 8.74", "W 0.00 0.00 8.74", "W 8.58 4.04 8.74", "W 3.81 6.74 8.74", "W 2.86 1.35 8.74", "W 3.34 4.04 8.70", "W 8.10 1.35 8.70", "W -1.43 6.74 8.70", "W 0.48 2.69 8.67", "W 6.20 5.39 8.67", "W 1.43 8.08 8.67"]}, "run_times": ["r²SCAN+rVV10 relaxation of the starting surface in our DFT code, with other functionals' single points (60 atoms): 1,754 s on 16 vCPUs (AMD EPYC).", "r²SCAN+rVV10 relaxations of a gas in our DFT code, with other functionals' single points, 5 runs (1 to 4 atoms): 29 to 565 s each on 8 vCPUs (AMD EPYC, Intel Xeon).", "relaxations with the treatment undone, on the learned potential PET-MAD-S (1.6): 23 s on 32 vCPUs (Intel Xeon).", "r²SCAN+rVV10 relaxations of the surfaces that products leave behind, in our DFT code, with other functionals' single points, 2 runs (59 to 62 atoms): 633 to 1,990 s each on 32 vCPUs (AMD EPYC, Intel Xeon).", "basin hopping on the learned potentials PET-MAD-XS and PET-MAD-S (1.6), 2 runs (63 atoms): 482 to 656 s each on 16 vCPUs (AMD EPYC, Intel Xeon).", "r²SCAN+rVV10 relaxations of a coverage's candidates in our DFT code, with other functionals' single points (63 atoms): 11,064 s on 32 vCPUs (Intel Xeon).", "relaxations with a learned potential, and not DFT (63 atoms): 1 s on one shared H100."]}